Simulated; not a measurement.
{"formula": "CeTiF6", "space_group": "Immm", "property": "effective masses", "method": {"name": "r²SCAN+U without spin–orbit coupling or phonons, as the bare bands' conductivity masses, averaged over each edge's carriers at 300 K", "program": "The DFT code and BoltzTraP2 26.3.1"}, "notes": ["A carrier's mass is the harmonic mean over directions.", "The distance to the next band is the least at one k-point, among the states within 0.1 eV of the edge.", "A density-of-states mass is that of one band with both spins which would hold as many carriers.", "The moments are held in their order, which a real crystal may have lost at 300 K. Another order, even of nearly the same energy, can halve or double a heavy mass.", "These masses can depend strongly on the U, and with the same U two codes differed by a quarter in one of our tests. Real carriers in such a crystal may hop as small polarons, which are left out.", "Coordinates of k are in the reciprocal axes of the conventional cell.", "The remaining notes are on the crystal's structure and ground state.", "An order of f orbitals can distort a crystal far more here than it really does.", "In our tests on five chlorides and bromides, the gap in r²SCAN with a U was up to 1.5 eV too narrow. We have tested no fluoride, whose gap may be several eV too narrow.", "r²SCAN+U can choose the wrong magnetic order, or give one to a crystal that really has none."], "caution": "Some of these results are doubtful; see the notes after them.", "structure": {"cell": {"a": 5.983, "b": 6.129, "c": 8.584}, "sites": [["Ce", "2a", 0, 0, 0], ["Ti", "2c", 0.5, 0.5, 0], ["F", "4i", 0, 0, 0.2669], ["F", "8n", 0.2732, 0.2677, 0]], "relaxed_in": "r²SCAN+U (U = 1 eV on Ce and 1.4 eV on Ti)", "starting_structure": "a calculated one, made by putting other elements into a structure from the Materials Project or the Crystallography Open Database and relaxing it with the learned potential PET-OMat"}, "values": {"electron_mass_mₑ": 10, "electron_masses_by_direction_mₑ": {"along b": 4.2, "along a": 28, "along c": 37}, "electron_density_of_states_mass_mₑ": 10, "effective_density_of_conduction_states_at_300_K_per_cm3": 8.2e+20, "conduction_bottom_at": "Γ", "distance_to_the_next_conduction_band_of_its_spin_eV": 0.0, "distance_to_the_conduction_bottom_of_the_other_spin_eV": 0.64, "hole_mass_mₑ": 17, "hole_masses_by_direction_mₑ": {"along c": 11, "along b": 21, "along a": 22}, "hole_density_of_states_mass_mₑ": 8.7, "effective_density_of_valence_states_at_300_K_per_cm3": 6.4e+20, "valence_top_at": "zone-boundary point k = (0, 0, 1)", "distance_to_the_next_valence_band_of_its_spin_eV": 0.07, "distance_to_the_valence_top_of_the_other_spin_eV": "over 3"}, "ground_state": {"method": "r²SCAN+U", "program": "dft", "energy_above_hull_meV_per_atom": 80, "magnetic_order": "ferromagnetic", "kind_of_order_is_decided_in_this_method": false}, "notes_on_the_results": {"notes": ["Holes, whose edge lies at the zone-boundary point k = (0, 0, 1): 11.3 mₑ along c, 20.9 along b and 22.4 along a, with a harmonic mean of 16.6. Their density-of-states mass, that of one band with both spins which would hold as many carriers as all their valleys do, is 8.70 mₑ. At the edge's own wavevector, the next band of its spin lies 0.17 eV lower. Among the states within 0.1 eV of the edge, that vertical distance falls to about 0.07 eV. The other spin's edge lies about 4.65 eV lower.", "The gap of these bands, 1.83 eV, is well under HSE06's, 3.09, but HSE06 can overstate the gaps of such compounds, so either may be the nearer.", "The conduction band may be cerium's 4f, which r²SCAN misplaces.", "The remaining notes are on the crystal's structure and ground state.", "The crystal's relaxation began in space group Fm-3m with 8 atoms in the primitive cell, and didn't keep that symmetry.", "The magnetic order is undecided, since the lowest states are too close to rank with confidence.", "The gap depends on the order: in r²SCAN+U and on the same k-points, another state, with opposed spins and no net moment, has a gap that is 0.09 eV wider."], "on_the_method": {"known_error": "We have no test on magnets or on bands as narrow as its electrons' and holes', whose masses depend strongly on the functional and the U, and whose real carriers often hop as small polarons."}}, "run_times": {"this_property": ["r²SCAN+U single point with band energies, 4 runs (8 atoms, 384 k-points, spin-polarised): from 16 s (bands at 288 k-points) to 63 s (bands at 320 k-points) on 16 vCPUs, summing to 2.3 min.", "BoltzTraP2, band interpolation and Boltzmann transport (8 atoms, 7 bands, 312 irreducible k-points): 5 s on 4 vCPUs (AMD EPYC).", "Together these used 37 vCPU-minutes."]}}